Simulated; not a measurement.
{"material": "amorphous Hf₀.₇Ga₀.₃O₁.₃₅N₀.₃₄ on 4H-SiC", "family": "amorphous insulators on GaN and silicon carbide", "design": {"channel": "4H-SiC", "host": "Hf", "guest": "Ga", "share": 0.3, "nitrogen": 0.2}, "what": "one periodic stack of amorphous Hf₀.₇Ga₀.₃O₁.₃₅N₀.₃₄ and 4H-SiC(0001), with two interfaces", "formula": "Ga11Hf26C120H24N15O58Si120", "method": "Quenched from the melt with the learned potential PET-MAD, and partly relaxed in r²SCAN with the channel's inner planes held. The barriers use this stack's line-up, HSE06 edges for the channel, and dielectric-dependent PBE0 edges for the vibrating glass. The channel is two mirrored halves, whose backs are capped with hydrogen and face each other across a gap.", "check_against_measurements": {"summary": "Barriers for holes were compared with 18 photoemission values from three groups, mostly of simple oxides on GaN. A change of insulator within one group's values was 0.63 eV off, against 1.03 eV for predicting no change, but among the metal oxides alone it was hardly better than predicting no change. Barriers for electrons failed the same check (1.6 eV off, no better than no change), and oxynitrides, the interface's own dipole and the other properties are unchecked.", "properties": {"barrier for holes": {"bar": "missed, with an error in a change of 0.63 eV, where 0.5 was allowed and predicting no change gives 1.03", "least_change_taken_as_resolved": "0.65 eV"}}, "failed": {"barrier for electrons": "an error in a change of 1.63 eV, against a bar of 0.50 and 1.60 for predicting no change"}}, "known_limit": "Against 12 measured cases on GaN and SiC, ten of this method's conduction edges were within about 0.8 eV, as often high as low. MgO's was about 3 eV too low, and that of an oxide of Al and Ti 1.5 eV too high. So a change in the barrier for electrons between insulators was no better than predicting none.", "caveats": ["By our own rule, a cell is partly crystallised if its cations' strongest Bragg peak is over half a perfect crystal's. Glassy ones have 0.15 to 0.4 of it, and some lie between.", "The hybrid's gaps of these glasses can miss those of real films by about 2 eV either way. Silica's is 9.9 eV against a measured 8.9 (Afanas'ev and Stesmans, 2000), and MgO's barriers on GaN are 2.3 eV for holes and 0.1 for electrons, against a measured 1.2 and 2.8 (Supardan and colleagues, 2019)."], "against_photoemission": "This very pair wasn't compared. In the check's HfO₂ on 4H-SiC, the insulator's conduction edge over the channel's valence edge is 0.23 eV above one group's measured value, and the barrier for holes is 0.57 eV above one group's measured value. Nitrogen moves the valence edge, and this design may miss by another amount.", "quench_ps": 13.8, "partly_crystallised": false, "strongest_bragg_peak_of_the_cations": 0.269, "barriers_ev": {"electrons": 0.086, "holes": 1.364}, "r2scan_gap_at_one_k_point_ev": 2.515, "largest_force_left_ev_angstrom": 0.057, "structure_from_learned_potential": {"lattice_angstrom": [[9.228, 5.328, 0.0], [-9.228, 5.328, 0.0], [0.0, 0.0, 43.57]], "sites_fractional": [["Si", 0.9963, 0.4998, 0.6277], ["Si", 0.166, 0.8375, 0.6307], ["Si", 0.9967, 0.0018, 0.631], ["Si", 0.1683, 0.3372, 0.63], ["Si", 0.331, 0.6685, 0.6269], ["Si", 0.3359, 0.1688, 0.6297], ["Si", 0.4969, 0.5029, 0.6286], ["Si", 0.6637, 0.8348, 0.6289], ["Si", 0.501, 0.0019, 0.6292], ["Si", 0.6656, 0.3388, 0.6294], ["Si", 0.8345, 0.6701, 0.6294], ["Si", 0.8318, 0.1677, 0.6278], ["C", 0.1631, 0.6693, 0.6148], ["C", 0.333, 0.0006, 0.6149], ["C", 0.1657, 0.1676, 0.6165], ["C", 0.3323, 0.5015, 0.6137], ["C", 0.4992, 0.8355, 0.6141], ["C", 0.4988, 0.3368, 0.6147], ["C", 0.6661, 0.6685, 0.6151], ["C", 0.8324, 0.0012, 0.6147], ["C", 0.6662, 0.1704, 0.6149], ["C", 0.8326, 0.5033, 0.614], ["C", 0.0002, 0.8375, 0.6159], ["C", 0.0001, 0.3341, 0.6148], ["Si", 0.1657, 0.6676, 0.5712], ["Si", 0.333, 0.9998, 0.5715], ["Si", 0.1663, 0.1665, 0.5721], ["Si", 0.3332, 0.4997, 0.5708], ["Si", 0.5001, 0.834, 0.571], ["Si", 0.4997, 0.3339, 0.5713], ["Si", 0.6665, 0.6667, 0.5714], ["Si", 0.8334, 0.0001, 0.5712], ["Si", 0.6664, 0.1674, 0.5713], ["Si", 0.833, 0.5006, 0.571], ["Si", 0.0003, 0.8342, 0.5718], ["Si", 0.0002, 0.3334, 0.5712], ["C", 0.1667, 0.5, 0.5569], ["C", 0.3333, 0.8333, 0.5569], ["C", 0.1667, 1.0, 0.5569], ["C", 0.3333, 0.3333, 0.5569], ["C", 0.5, 0.6667, 0.5569], ["C", 0.5, 0.1667, 0.5569], ["C", 0.6667, 0.5, 0.5569], ["C", 0.8333, 0.8333, 0.5569], ["C", 0.6667, 1.0, 0.5569], ["C", 0.8333, 0.3333, 0.5569], ["C", 0.0, 0.6667, 0.5569], ["C", 0.0, 0.1667, 0.5569], ["Si", 0.1667, 0.5, 0.5134], ["Si", 0.3333, 0.8333, 0.5134], ["Si", 0.1667, 1.0, 0.5134], ["Si", 0.3333, 0.3333, 0.5134], ["Si", 0.5, 0.6667, 0.5134], ["Si", 0.5, 0.1667, 0.5134], ["Si", 0.6667, 0.5, 0.5134], ["Si", 0.8333, 0.8333, 0.5134], ["Si", 0.6667, 1.0, 0.5134], ["Si", 0.8333, 0.3333, 0.5134], ["Si", 0.0, 0.6667, 0.5134], ["Si", 0.0, 0.1667, 0.5134], ["C", 0.1667, 0.6667, 0.4989], ["C", 0.3333, 0.0, 0.4989], ["C", 0.1667, 0.1667, 0.4989], ["C", 0.3333, 0.5, 0.4989], ["C", 0.5, 0.8333, 0.4989], ["C", 0.5, 0.3333, 0.4989], ["C", 0.6667, 0.6667, 0.4989], ["C", 0.8333, 0.0, 0.4989], ["C", 0.6667, 0.1667, 0.4989], ["C", 0.8333, 0.5, 0.4989], ["C", 0.0, 0.8333, 0.4989], ["C", 0.0, 0.3333, 0.4989], ["Si", 0.1667, 0.6667, 0.4556], ["Si", 0.3333, 0.0, 0.4556], ["Si", 0.1667, 0.1667, 0.4556], ["Si", 0.3333, 0.5, 0.4556], ["Si", 0.5, 0.8333, 0.4556], ["Si", 0.5, 0.3333, 0.4556], ["Si", 0.6667, 0.6667, 0.4556], ["Si", 0.8333, 0.0, 0.4556], ["Si", 0.6667, 0.1667, 0.4556], ["Si", 0.8333, 0.5, 0.4556], ["Si", 0.0, 0.8333, 0.4556], ["Si", 0.0, 0.3333, 0.4556], ["C", 1.0, 0.5, 0.4413], ["C", 0.1667, 0.8333, 0.4413], ["C", 0.0, 0.0, 0.4413], ["C", 0.1667, 0.3333, 0.4413], ["C", 0.3333, 0.6667, 0.4413], ["C", 0.3333, 0.1667, 0.4413], ["C", 0.5, 0.5, 0.4413], ["C", 0.6667, 0.8333, 0.4413], ["C", 0.5, 1.0, 0.4413], ["C", 0.6667, 0.3333, 0.4413], ["C", 0.8333, 0.6667, 0.4413], ["C", 0.8333, 0.1667, 0.4413], ["Si", 1.0, 0.5, 0.3978], ["Si", 0.1667, 0.8333, 0.3978], ["Si", 0.0, 0.0, 0.3978], ["Si", 0.1667, 0.3333, 0.3978], ["Si", 0.3333, 0.6667, 0.3978], ["Si", 0.3333, 0.1667, 0.3978], ["Si", 0.5, 0.5, 0.3978], ["Si", 0.6667, 0.8333, 0.3978], ["Si", 0.5, 1.0, 0.3978], ["Si", 0.6667, 0.3333, 0.3978], ["Si", 0.8333, 0.6667, 0.3978], ["Si", 0.8333, 0.1667, 0.3978], ["C", 0.1667, 0.6667, 0.3833], ["C", 0.3333, 0.0, 0.3833], ["C", 0.1667, 0.1667, 0.3833], ["C", 0.3333, 0.5, 0.3833], ["C", 0.5, 0.8333, 0.3833], ["C", 0.5, 0.3333, 0.3833], ["C", 0.6667, 0.6667, 0.3833], ["C", 0.8333, 0.0, 0.3833], ["C", 0.6667, 0.1667, 0.3833], ["C", 0.8333, 0.5, 0.3833], ["C", 0.0, 0.8333, 0.3833], ["C", 0.0, 0.3333, 0.3833], ["H", 0.1667, 0.6667, 0.3588], ["H", 0.3333, 0.0, 0.3588], ["H", 0.1667, 0.1667, 0.3588], ["H", 0.3333, 0.5, 0.3588], ["H", 0.5, 0.8333, 0.3588], ["H", 0.5, 0.3333, 0.3588], ["H", 0.6667, 0.6667, 0.3588], ["H", 0.8333, 0.0, 0.3588], ["H", 0.6667, 0.1667, 0.3588], ["H", 0.8333, 0.5, 0.3588], ["H", 0.0, 0.8333, 0.3588], ["H", 0.0, 0.3333, 0.3588], ["Si", 0.0007, 0.4989, 0.9981], ["Si", 0.167, 0.8339, 0.9994], ["Si", 0.9989, 1.0, 0.002], ["Si", 0.1691, 0.3348, 0.0018], ["Si", 0.3336, 0.6667, 0.0012], ["Si", 0.3309, 0.1652, 0.9999], ["Si", 0.4979, 0.5005, 0.9976], ["Si", 0.6682, 0.8343, 0.0006], ["Si", 0.4995, 0.9999, 0.9989], ["Si", 0.6615, 0.3339, 0.9979], ["Si", 0.8343, 0.6687, 0.9967], ["Si", 0.8309, 0.1663, 0.0009], ["C", 0.1655, 0.6655, 0.0139], ["C", 0.3332, 0.9997, 0.0142], ["C", 0.1666, 0.1669, 0.015], ["C", 0.3356, 0.5013, 0.0146], ["C", 0.5009, 0.8344, 0.0144], ["C", 0.4975, 0.3351, 0.0135], ["C", 0.6662, 0.6652, 0.0128], ["C", 0.8315, 0.0004, 0.0154], ["C", 0.6645, 0.1688, 0.0136], ["C", 0.8325, 0.4999, 0.0119], ["C", 0.999, 0.8318, 0.0142], ["C", 0.9999, 0.334, 0.0143], ["Si", 0.166, 0.6663, 0.0575], ["Si", 0.3333, 0.9999, 0.0575], ["Si", 0.1669, 0.1666, 0.0581], ["Si", 0.3345, 0.5004, 0.0579], ["Si", 0.5003, 0.8339, 0.0578], ["Si", 0.4998, 0.3341, 0.0572], ["Si", 0.6666, 0.6659, 0.057], ["Si", 0.8326, 0.9999, 0.0583], ["Si", 0.666, 0.1674, 0.0573], ["Si", 0.8332, 0.5001, 0.0565], ["Si", 0.9995, 0.8323, 0.0575], ["Si", 0.9998, 0.3339, 0.0577], ["C", 0.1667, 0.5, 0.0721], ["C", 0.3333, 0.8333, 0.0721], ["C", 0.1667, 1.0, 0.0721], ["C", 0.3333, 0.3333, 0.0721], ["C", 0.5, 0.6667, 0.0721], ["C", 0.5, 0.1667, 0.0721], ["C", 0.6667, 0.5, 0.0721], ["C", 0.8333, 0.8333, 0.0721], ["C", 0.6667, 1.0, 0.0721], ["C", 0.8333, 0.3333, 0.0721], ["C", 0.0, 0.6667, 0.0721], ["C", 0.0, 0.1667, 0.0721], ["Si", 0.1667, 0.5, 0.1156], ["Si", 0.3333, 0.8333, 0.1156], ["Si", 0.1667, 1.0, 0.1156], ["Si", 0.3333, 0.3333, 0.1156], ["Si", 0.5, 0.6667, 0.1156], ["Si", 0.5, 0.1667, 0.1156], ["Si", 0.6667, 0.5, 0.1156], ["Si", 0.8333, 0.8333, 0.1156], ["Si", 0.6667, 1.0, 0.1156], ["Si", 0.8333, 0.3333, 0.1156], ["Si", 0.0, 0.6667, 0.1156], ["Si", 0.0, 0.1667, 0.1156], ["C", 0.1667, 0.6667, 0.1301], ["C", 0.3333, 0.0, 0.1301], ["C", 0.1667, 0.1667, 0.1301], ["C", 0.3333, 0.5, 0.1301], ["C", 0.5, 0.8333, 0.1301], ["C", 0.5, 0.3333, 0.1301], ["C", 0.6667, 0.6667, 0.1301], ["C", 0.8333, 0.0, 0.1301], ["C", 0.6667, 0.1667, 0.1301], ["C", 0.8333, 0.5, 0.1301], ["C", 0.0, 0.8333, 0.1301], ["C", 0.0, 0.3333, 0.1301], ["Si", 0.1667, 0.6667, 0.1734], ["Si", 0.3333, 0.0, 0.1734], ["Si", 0.1667, 0.1667, 0.1734], ["Si", 0.3333, 0.5, 0.1734], ["Si", 0.5, 0.8333, 0.1734], ["Si", 0.5, 0.3333, 0.1734], ["Si", 0.6667, 0.6667, 0.1734], ["Si", 0.8333, 0.0, 0.1734], ["Si", 0.6667, 0.1667, 0.1734], ["Si", 0.8333, 0.5, 0.1734], ["Si", 0.0, 0.8333, 0.1734], ["Si", 0.0, 0.3333, 0.1734], ["C", 1.0, 0.5, 0.1877], ["C", 0.1667, 0.8333, 0.1877], ["C", 0.0, 0.0, 0.1877], ["C", 0.1667, 0.3333, 0.1877], ["C", 0.3333, 0.6667, 0.1877], ["C", 0.3333, 0.1667, 0.1877], ["C", 0.5, 0.5, 0.1877], ["C", 0.6667, 0.8333, 0.1877], ["C", 0.5, 1.0, 0.1877], ["C", 0.6667, 0.3333, 0.1877], ["C", 0.8333, 0.6667, 0.1877], ["C", 0.8333, 0.1667, 0.1877], ["Si", 1.0, 0.5, 0.2312], ["Si", 0.1667, 0.8333, 0.2312], ["Si", 0.0, 0.0, 0.2312], ["Si", 0.1667, 0.3333, 0.2312], ["Si", 0.3333, 0.6667, 0.2312], ["Si", 0.3333, 0.1667, 0.2312], ["Si", 0.5, 0.5, 0.2312], ["Si", 0.6667, 0.8333, 0.2312], ["Si", 0.5, 1.0, 0.2312], ["Si", 0.6667, 0.3333, 0.2312], ["Si", 0.8333, 0.6667, 0.2312], ["Si", 0.8333, 0.1667, 0.2312], ["C", 0.1667, 0.6667, 0.2456], ["C", 0.3333, 0.0, 0.2456], ["C", 0.1667, 0.1667, 0.2456], ["C", 0.3333, 0.5, 0.2456], ["C", 0.5, 0.8333, 0.2456], ["C", 0.5, 0.3333, 0.2456], ["C", 0.6667, 0.6667, 0.2456], ["C", 0.8333, 0.0, 0.2456], ["C", 0.6667, 0.1667, 0.2456], ["C", 0.8333, 0.5, 0.2456], ["C", 0.0, 0.8333, 0.2456], ["C", 0.0, 0.3333, 0.2456], ["H", 0.1667, 0.6667, 0.2702], ["H", 0.3333, 0.0, 0.2702], ["H", 0.1667, 0.1667, 0.2702], ["H", 0.3333, 0.5, 0.2702], ["H", 0.5, 0.8333, 0.2702], ["H", 0.5, 0.3333, 0.2702], ["H", 0.6667, 0.6667, 0.2702], ["H", 0.8333, 0.0, 0.2702], ["H", 0.6667, 0.1667, 0.2702], ["H", 0.8333, 0.5, 0.2702], ["H", 0.0, 0.8333, 0.2702], ["H", 0.0, 0.3333, 0.2702], ["N", 0.1256, 0.7034, 0.8905], ["N", 0.0562, 0.7226, 0.8248], ["Hf", 0.0846, 0.6489, 0.6988], ["O", 0.18, 0.3471, 0.9641], ["Hf", 0.6801, 0.7303, 0.7462], ["N", 0.5939, 0.7247, 0.8408], ["O", 0.6375, 0.3323, 0.96], ["O", 0.4734, 0.5928, 0.7281], ["O", 0.8602, 0.8678, 0.7206], ["O", 0.7906, 0.0785, 0.8479], ["Hf", 0.1827, 0.6152, 0.8166], ["Hf", 0.3582, 0.482, 0.7664], ["O", 0.6009, 0.2259, 0.7882], ["N", 0.7489, 0.5273, 0.8413], ["Hf", 0.1097, 0.0494, 0.881], ["O", 0.1969, 0.4062, 0.7331], ["O", 0.8488, 0.5467, 0.9037], ["Hf", 0.3543, 0.0148, 0.6932], ["N", 0.672, 0.3549, 0.6684], ["Hf", 0.2169, 0.2199, 0.8099], ["O", 0.7234, 0.7009, 0.9038], ["O", 0.2659, 0.0887, 0.8393], ["Ga", 0.3283, 0.7748, 0.7539], ["O", 0.2641, 0.6743, 0.7167], ["O", 0.9761, 0.995, 0.6694], ["O", 0.3491, 0.1633, 0.6668], ["Hf", 0.7985, 0.3052, 0.6948], ["O", 0.0092, 0.1052, 0.9119], ["N", 0.3606, 0.2674, 0.7702], ["Ga", 0.5127, 0.8431, 0.9424], ["O", 0.6394, 0.2562, 0.7286], ["Ga", 0.6812, 0.6247, 0.8175], ["Hf", 0.6669, 0.5024, 0.9259], ["O", 0.686, 0.5497, 0.7261], ["Ga", 0.2287, 0.911, 0.8229], ["O", 0.6302, 0.2217, 0.8498], ["O", 0.1621, 0.8246, 0.9621], ["Hf", 0.7005, 0.1208, 0.8822], ["Hf", 0.8543, 0.8803, 0.9324], ["O", 0.014, 0.0937, 0.7963], ["Hf", 0.9351, 0.6917, 0.8662], ["O", 0.3228, 0.6609, 0.6639], ["Hf", 0.3215, 0.5216, 0.6941], ["O", 0.5974, 0.2903, 0.9047], ["O", 0.4917, 0.503, 0.958], ["Hf", 0.8438, 0.9665, 0.8189], ["O", 0.8112, 0.7817, 0.788], ["O", 0.5022, 0.004, 0.6669], ["O", 0.0181, 0.745, 0.7288], ["Ga", 0.622, 0.7745, 0.8848], ["O", 0.332, 0.1608, 0.9625], ["O", 0.5718, 0.5507, 0.7801], ["O", 0.8488, 0.2641, 0.7821], ["Hf", 0.5993, 0.3756, 0.7599], ["Hf", 0.0055, 0.2651, 0.9358], ["Ga", 0.2974, 0.0701, 0.7563], ["O", 0.2013, 0.0392, 0.7189], ["O", 0.3462, 0.6685, 0.9634], ["Hf", 0.3297, 0.7769, 0.88], ["N", 0.5011, 0.9965, 0.9594], ["O", 0.1839, 0.3556, 0.6673], ["O", 0.9849, 0.4891, 0.6658], ["Hf", 0.4748, 0.2718, 0.8663], ["O", 0.6389, 0.8895, 0.7324], ["O", 0.7227, 0.955, 0.9048], ["Hf", 0.0819, 0.3793, 0.8687], ["N", 0.8348, 0.674, 0.9566], ["Hf", 0.6565, 0.0948, 0.759], ["O", 0.1221, 0.2248, 0.8543], ["Hf", 0.7888, 0.9847, 0.6973], ["O", 0.8185, 0.158, 0.7252], ["O", 0.8344, 0.6709, 0.6674], ["O", 0.1672, 0.9324, 0.7833], ["Hf", 0.023, 0.671, 0.9336], ["Ga", 0.5038, 0.8124, 0.8142], ["O", 0.8389, 0.1693, 0.9635], ["O", 0.6713, 0.8377, 0.9623], ["O", 0.6632, 0.8442, 0.6662], ["Ga", 0.3477, 0.5305, 0.9354], ["O", 0.9829, 0.433, 0.8351], ["Ga", 0.4258, 0.5283, 0.8575], ["O", 0.9494, 0.4537, 0.722], ["O", 0.4807, 0.9935, 0.8951], ["O", 0.0075, 0.8583, 0.9058], ["N", 0.447, 0.7074, 0.9086], ["O", 0.487, 0.4501, 0.8899], ["Hf", 0.7756, 0.3642, 0.818], ["O", 0.6663, 0.9584, 0.7932], ["O", 0.8957, 0.2855, 0.8978], ["O", 0.4103, 0.3768, 0.8331], ["Hf", 0.9881, 0.7112, 0.7776], ["O", 0.0081, 0.4993, 0.9596], ["N", 0.1646, 0.8436, 0.6718], ["Hf", 0.0262, 0.3944, 0.7588], ["O", 0.8276, 0.1638, 0.6663], ["O", 0.1815, 0.4219, 0.9105], ["Ga", 0.0302, 0.8956, 0.6999], ["O", 0.4962, 0.5116, 0.6676], ["O", 0.1779, 0.3907, 0.7946], ["Ga", 0.6661, 0.5156, 0.6846], ["O", 0.9888, 0.9993, 0.9652], ["N", 0.271, 0.5622, 0.8547], ["O", 0.3159, 0.1328, 0.8968], ["N", 0.416, 0.9796, 0.7435], ["O", 0.9433, 0.896, 0.8509], ["N", 0.3547, 0.8392, 0.8325], ["Hf", 0.4564, 0.1309, 0.9337], ["N", 0.1041, 0.6064, 0.7717], ["O", 0.8003, 0.5043, 0.7802], ["N", 0.3855, 0.681, 0.7835]]}, "structure_after_r2scan": {"lattice_angstrom": [[9.228, 5.328, 0.0], [-9.228, 5.328, 0.0], [0.0, 0.0, 43.57]], "sites_fractional": [["Si", 0.9946, 0.4963, 0.6274], ["Si", 0.1654, 0.8328, 0.6307], ["Si", 0.9956, 0.9971, 0.6311], ["Si", 0.1673, 0.3327, 0.63], ["Si", 0.3271, 0.6624, 0.6276], ["Si", 0.3347, 0.1657, 0.6297], ["Si", 0.4978, 0.4992, 0.6284], ["Si", 0.6619, 0.8302, 0.6288], ["Si", 0.4998, 0.9976, 0.6288], ["Si", 0.6656, 0.334, 0.6297], ["Si", 0.833, 0.6667, 0.6292], ["Si", 0.831, 0.1627, 0.6278], ["C", 0.1621, 0.6655, 0.6146], ["C", 0.3322, 0.9979, 0.6149], ["C", 0.1645, 0.1637, 0.6165], ["C", 0.3321, 0.4982, 0.6141], ["C", 0.4963, 0.83, 0.6145], ["C", 0.4986, 0.333, 0.6148], ["C", 0.6654, 0.6654, 0.6148], ["C", 0.8313, 0.9969, 0.6148], ["C", 0.6658, 0.1662, 0.6149], ["C", 0.8309, 0.4999, 0.6139], ["C", 0.9996, 0.8339, 0.6159], ["C", 0.9991, 0.3306, 0.6149], ["Si", 0.1657, 0.667, 0.5712], ["Si", 0.3327, 0.9992, 0.5715], ["Si", 0.166, 0.1657, 0.5721], ["Si", 0.3333, 0.4994, 0.571], ["Si", 0.4993, 0.8327, 0.5711], ["Si", 0.4998, 0.3333, 0.5714], ["Si", 0.6664, 0.6663, 0.5713], ["Si", 0.8333, 0.9994, 0.5713], ["Si", 0.6664, 0.1669, 0.5713], ["Si", 0.8326, 0.5, 0.571], ["Si", 0.0003, 0.8336, 0.5718], ["Si", 0.0, 0.3327, 0.5713], ["C", 0.1667, 0.5, 0.5569], ["C", 0.3333, 0.8333, 0.5569], ["C", 0.1667, 1.0, 0.5569], ["C", 0.3333, 0.3333, 0.5569], ["C", 0.5, 0.6667, 0.5569], ["C", 0.5, 0.1667, 0.5569], ["C", 0.6667, 0.5, 0.5569], ["C", 0.8333, 0.8333, 0.5569], ["C", 0.6667, 1.0, 0.5569], ["C", 0.8333, 0.3333, 0.5569], ["C", 0.0, 0.6667, 0.5569], ["C", 0.0, 0.1667, 0.5569], ["Si", 0.1667, 0.5, 0.5134], ["Si", 0.3333, 0.8333, 0.5134], ["Si", 0.1667, 1.0, 0.5134], ["Si", 0.3333, 0.3333, 0.5134], ["Si", 0.5, 0.6667, 0.5134], ["Si", 0.5, 0.1667, 0.5134], ["Si", 0.6667, 0.5, 0.5134], ["Si", 0.8333, 0.8333, 0.5134], ["Si", 0.6667, 1.0, 0.5134], ["Si", 0.8333, 0.3333, 0.5134], ["Si", 0.0, 0.6667, 0.5134], ["Si", 0.0, 0.1667, 0.5134], ["C", 0.1667, 0.6667, 0.4989], ["C", 0.3333, 0.0, 0.4989], ["C", 0.1667, 0.1667, 0.4989], ["C", 0.3333, 0.5, 0.4989], ["C", 0.5, 0.8333, 0.4989], ["C", 0.5, 0.3333, 0.4989], ["C", 0.6667, 0.6667, 0.4989], ["C", 0.8333, 0.0, 0.4989], ["C", 0.6667, 0.1667, 0.4989], ["C", 0.8333, 0.5, 0.4989], ["C", 0.0, 0.8333, 0.4989], ["C", 0.0, 0.3333, 0.4989], ["Si", 0.1667, 0.6667, 0.4556], ["Si", 0.3333, 0.0, 0.4556], ["Si", 0.1667, 0.1667, 0.4556], ["Si", 0.3333, 0.5, 0.4556], ["Si", 0.5, 0.8333, 0.4556], ["Si", 0.5, 0.3333, 0.4556], ["Si", 0.6667, 0.6667, 0.4556], ["Si", 0.8333, 0.0, 0.4556], ["Si", 0.6667, 0.1667, 0.4556], ["Si", 0.8333, 0.5, 0.4556], ["Si", 0.0, 0.8333, 0.4556], ["Si", 0.0, 0.3333, 0.4556], ["C", 1.0, 0.5, 0.4413], ["C", 0.1667, 0.8333, 0.4413], ["C", 0.0, 0.0, 0.4413], ["C", 0.1667, 0.3333, 0.4413], ["C", 0.3333, 0.6667, 0.4413], ["C", 0.3333, 0.1667, 0.4413], ["C", 0.5, 0.5, 0.4413], ["C", 0.6667, 0.8333, 0.4413], ["C", 0.5, 1.0, 0.4413], ["C", 0.6667, 0.3333, 0.4413], ["C", 0.8333, 0.6667, 0.4413], ["C", 0.8333, 0.1667, 0.4413], ["Si", 1.0, 0.5, 0.3978], ["Si", 0.1667, 0.8333, 0.3978], ["Si", 0.0, 0.0, 0.3978], ["Si", 0.1667, 0.3333, 0.3978], ["Si", 0.3333, 0.6667, 0.3978], ["Si", 0.3333, 0.1667, 0.3978], ["Si", 0.5, 0.5, 0.3978], ["Si", 0.6667, 0.8333, 0.3978], ["Si", 0.5, 1.0, 0.3978], ["Si", 0.6667, 0.3333, 0.3978], ["Si", 0.8333, 0.6667, 0.3978], ["Si", 0.8333, 0.1667, 0.3978], ["C", 0.1667, 0.6667, 0.3833], ["C", 0.3333, 0.0, 0.3833], ["C", 0.1667, 0.1667, 0.3833], ["C", 0.3333, 0.5, 0.3833], ["C", 0.5, 0.8333, 0.3833], ["C", 0.5, 0.3333, 0.3833], ["C", 0.6667, 0.6667, 0.3833], ["C", 0.8333, 0.0, 0.3833], ["C", 0.6667, 0.1667, 0.3833], ["C", 0.8333, 0.5, 0.3833], ["C", 0.0, 0.8333, 0.3833], ["C", 0.0, 0.3333, 0.3833], ["H", 0.1667, 0.6667, 0.3588], ["H", 0.3333, 0.0, 0.3588], ["H", 0.1667, 0.1667, 0.3588], ["H", 0.3333, 0.5, 0.3588], ["H", 0.5, 0.8333, 0.3588], ["H", 0.5, 0.3333, 0.3588], ["H", 0.6667, 0.6667, 0.3588], ["H", 0.8333, 0.0, 0.3588], ["H", 0.6667, 0.1667, 0.3588], ["H", 0.8333, 0.5, 0.3588], ["H", 0.0, 0.8333, 0.3588], ["H", 0.0, 0.3333, 0.3588], ["Si", 0.0031, 0.5011, 0.9992], ["Si", 0.1694, 0.8354, 0.9996], ["Si", 0.0004, 0.0046, 0.0013], ["Si", 0.1715, 0.3365, 0.0027], ["Si", 0.3347, 0.6668, 0.0013], ["Si", 0.334, 0.1655, 0.9998], ["Si", 0.5002, 0.5004, 0.9982], ["Si", 0.6702, 0.8339, 0.0005], ["Si", 0.5018, 0.9989, 0.9987], ["Si", 0.6639, 0.3342, 0.9987], ["Si", 0.8364, 0.6688, 0.9971], ["Si", 0.8339, 0.1691, 0.0006], ["C", 0.1682, 0.6678, 0.0144], ["C", 0.3357, 0.0003, 0.0141], ["C", 0.169, 0.1676, 0.0149], ["C", 0.3377, 0.5025, 0.0151], ["C", 0.5027, 0.8338, 0.0143], ["C", 0.4991, 0.3349, 0.0138], ["C", 0.6683, 0.6656, 0.013], ["C", 0.8328, 0.0015, 0.0152], ["C", 0.6665, 0.1688, 0.0135], ["C", 0.8341, 0.5005, 0.0126], ["C", 0.0012, 0.8357, 0.0134], ["C", 0.0021, 0.3352, 0.0148], ["Si", 0.1667, 0.6668, 0.0576], ["Si", 0.3338, 0.9999, 0.0574], ["Si", 0.1672, 0.1663, 0.058], ["Si", 0.3348, 0.5006, 0.0581], ["Si", 0.5005, 0.8337, 0.0577], ["Si", 0.4998, 0.3339, 0.0573], ["Si", 0.6669, 0.6658, 0.0571], ["Si", 0.8328, 0.0, 0.0581], ["Si", 0.6663, 0.1671, 0.0572], ["Si", 0.8332, 0.5001, 0.0568], ["Si", 0.9998, 0.8333, 0.0572], ["Si", 1.0, 0.3339, 0.0579], ["C", 0.1667, 0.5, 0.0721], ["C", 0.3333, 0.8333, 0.0721], ["C", 0.1667, 1.0, 0.0721], ["C", 0.3333, 0.3333, 0.0721], ["C", 0.5, 0.6667, 0.0721], ["C", 0.5, 0.1667, 0.0721], ["C", 0.6667, 0.5, 0.0721], ["C", 0.8333, 0.8333, 0.0721], ["C", 0.6667, 1.0, 0.0721], ["C", 0.8333, 0.3333, 0.0721], ["C", 0.0, 0.6667, 0.0721], ["C", 0.0, 0.1667, 0.0721], ["Si", 0.1667, 0.5, 0.1156], ["Si", 0.3333, 0.8333, 0.1156], ["Si", 0.1667, 1.0, 0.1156], ["Si", 0.3333, 0.3333, 0.1156], ["Si", 0.5, 0.6667, 0.1156], ["Si", 0.5, 0.1667, 0.1156], ["Si", 0.6667, 0.5, 0.1156], ["Si", 0.8333, 0.8333, 0.1156], ["Si", 0.6667, 1.0, 0.1156], ["Si", 0.8333, 0.3333, 0.1156], ["Si", 0.0, 0.6667, 0.1156], ["Si", 0.0, 0.1667, 0.1156], ["C", 0.1667, 0.6667, 0.1301], ["C", 0.3333, 0.0, 0.1301], ["C", 0.1667, 0.1667, 0.1301], ["C", 0.3333, 0.5, 0.1301], ["C", 0.5, 0.8333, 0.1301], ["C", 0.5, 0.3333, 0.1301], ["C", 0.6667, 0.6667, 0.1301], ["C", 0.8333, 0.0, 0.1301], ["C", 0.6667, 0.1667, 0.1301], ["C", 0.8333, 0.5, 0.1301], ["C", 0.0, 0.8333, 0.1301], ["C", 0.0, 0.3333, 0.1301], ["Si", 0.1667, 0.6667, 0.1734], ["Si", 0.3333, 0.0, 0.1734], ["Si", 0.1667, 0.1667, 0.1734], ["Si", 0.3333, 0.5, 0.1734], ["Si", 0.5, 0.8333, 0.1734], ["Si", 0.5, 0.3333, 0.1734], ["Si", 0.6667, 0.6667, 0.1734], ["Si", 0.8333, 0.0, 0.1734], ["Si", 0.6667, 0.1667, 0.1734], ["Si", 0.8333, 0.5, 0.1734], ["Si", 0.0, 0.8333, 0.1734], ["Si", 0.0, 0.3333, 0.1734], ["C", 1.0, 0.5, 0.1877], ["C", 0.1667, 0.8333, 0.1877], ["C", 0.0, 0.0, 0.1877], ["C", 0.1667, 0.3333, 0.1877], ["C", 0.3333, 0.6667, 0.1877], ["C", 0.3333, 0.1667, 0.1877], ["C", 0.5, 0.5, 0.1877], ["C", 0.6667, 0.8333, 0.1877], ["C", 0.5, 1.0, 0.1877], ["C", 0.6667, 0.3333, 0.1877], ["C", 0.8333, 0.6667, 0.1877], ["C", 0.8333, 0.1667, 0.1877], ["Si", 1.0, 0.5, 0.2312], ["Si", 0.1667, 0.8333, 0.2312], ["Si", 0.0, 0.0, 0.2312], ["Si", 0.1667, 0.3333, 0.2312], ["Si", 0.3333, 0.6667, 0.2312], ["Si", 0.3333, 0.1667, 0.2312], ["Si", 0.5, 0.5, 0.2312], ["Si", 0.6667, 0.8333, 0.2312], ["Si", 0.5, 1.0, 0.2312], ["Si", 0.6667, 0.3333, 0.2312], ["Si", 0.8333, 0.6667, 0.2312], ["Si", 0.8333, 0.1667, 0.2312], ["C", 0.1667, 0.6667, 0.2456], ["C", 0.3333, 0.0, 0.2456], ["C", 0.1667, 0.1667, 0.2456], ["C", 0.3333, 0.5, 0.2456], ["C", 0.5, 0.8333, 0.2456], ["C", 0.5, 0.3333, 0.2456], ["C", 0.6667, 0.6667, 0.2456], ["C", 0.8333, 0.0, 0.2456], ["C", 0.6667, 0.1667, 0.2456], ["C", 0.8333, 0.5, 0.2456], ["C", 0.0, 0.8333, 0.2456], ["C", 0.0, 0.3333, 0.2456], ["H", 0.1667, 0.6667, 0.2702], ["H", 0.3333, 0.0, 0.2702], ["H", 0.1667, 0.1667, 0.2702], ["H", 0.3333, 0.5, 0.2702], ["H", 0.5, 0.8333, 0.2702], ["H", 0.5, 0.3333, 0.2702], ["H", 0.6667, 0.6667, 0.2702], ["H", 0.8333, 0.0, 0.2702], ["H", 0.6667, 0.1667, 0.2702], ["H", 0.8333, 0.5, 0.2702], ["H", 0.0, 0.8333, 0.2702], ["H", 0.0, 0.3333, 0.2702], ["N", 0.1334, 0.6973, 0.89], ["N", 0.053, 0.6928, 0.8241], ["Hf", 0.1069, 0.6376, 0.698], ["O", 0.1851, 0.3463, 0.9652], ["Hf", 0.6839, 0.7102, 0.747], ["N", 0.5949, 0.7042, 0.8411], ["O", 0.6414, 0.3324, 0.9608], ["O", 0.4812, 0.5738, 0.7275], ["O", 0.8588, 0.8517, 0.7208], ["O", 0.7976, 0.0546, 0.8486], ["Hf", 0.183, 0.5862, 0.816], ["Hf", 0.3624, 0.463, 0.7657], ["O", 0.606, 0.2079, 0.7891], ["N", 0.7355, 0.4936, 0.8434], ["Hf", 0.1244, 0.0275, 0.8791], ["O", 0.2082, 0.3857, 0.7318], ["O", 0.8564, 0.5368, 0.9052], ["Hf", 0.3556, 0.0129, 0.6923], ["N", 0.6735, 0.3444, 0.6691], ["Hf", 0.223, 0.1979, 0.8103], ["O", 0.7343, 0.6908, 0.9028], ["O", 0.2555, 0.0546, 0.8366], ["Ga", 0.4116, 0.7907, 0.747], ["O", 0.2819, 0.6619, 0.7185], ["O", 0.9741, 0.9842, 0.6697], ["O", 0.3472, 0.1608, 0.667], ["Hf", 0.8086, 0.2994, 0.6945], ["O", 0.0161, 0.0796, 0.9084], ["N", 0.366, 0.2462, 0.7701], ["Ga", 0.5165, 0.8377, 0.9418], ["O", 0.6639, 0.2582, 0.7299], ["Ga", 0.683, 0.6025, 0.8181], ["Hf", 0.6725, 0.494, 0.9268], ["O", 0.6956, 0.538, 0.7267], ["Ga", 0.2273, 0.8802, 0.8213], ["O", 0.649, 0.2075, 0.8503], ["O", 0.1662, 0.8284, 0.9621], ["Hf", 0.7105, 0.1018, 0.883], ["Hf", 0.8606, 0.8675, 0.9315], ["O", 0.0199, 0.0731, 0.7963], ["Hf", 0.9367, 0.6717, 0.8668], ["O", 0.3048, 0.6443, 0.6648], ["Hf", 0.3274, 0.5071, 0.6938], ["O", 0.6118, 0.2834, 0.9055], ["O", 0.4959, 0.5005, 0.9588], ["Hf", 0.8488, 0.945, 0.8187], ["O", 0.81, 0.7599, 0.7886], ["O", 0.4996, 0.9953, 0.6664], ["O", 0.0232, 0.721, 0.7271], ["Ga", 0.6229, 0.7554, 0.8852], ["O", 0.3382, 0.1585, 0.9622], ["O", 0.5729, 0.5303, 0.7804], ["O", 0.8544, 0.2439, 0.7829], ["Hf", 0.6026, 0.3578, 0.7611], ["Hf", 0.0146, 0.225, 0.9373], ["Ga", 0.3017, 0.0475, 0.7561], ["O", 0.1979, 0.0182, 0.7195], ["O", 0.3472, 0.6651, 0.9634], ["Hf", 0.3336, 0.7589, 0.8794], ["N", 0.5035, 0.9915, 0.959], ["O", 0.1824, 0.3459, 0.6672], ["O", 0.9826, 0.4859, 0.6653], ["Hf", 0.5119, 0.2816, 0.8657], ["O", 0.6251, 0.8651, 0.7324], ["O", 0.7272, 0.9363, 0.9057], ["Hf", 0.0851, 0.35, 0.8702], ["N", 0.8408, 0.6745, 0.9569], ["Hf", 0.6674, 0.0891, 0.7596], ["O", 0.1298, 0.2021, 0.8539], ["Hf", 0.7911, 0.971, 0.6967], ["O", 0.8257, 0.1427, 0.7252], ["O", 0.831, 0.6672, 0.6672], ["O", 0.1753, 0.8971, 0.7808], ["Hf", 0.0317, 0.6696, 0.9341], ["Ga", 0.5078, 0.7923, 0.8136], ["O", 0.8465, 0.1773, 0.9632], ["O", 0.6766, 0.8352, 0.9621], ["O", 0.6592, 0.8348, 0.6662], ["Ga", 0.3454, 0.5196, 0.937], ["O", 0.9858, 0.4065, 0.8373], ["Ga", 0.4273, 0.5095, 0.8581], ["O", 0.9748, 0.4381, 0.72], ["O", 0.4911, 0.975, 0.8949], ["O", 0.015, 0.8422, 0.9062], ["N", 0.4502, 0.6926, 0.9093], ["O", 0.5016, 0.4435, 0.8907], ["Hf", 0.7881, 0.3464, 0.8181], ["O", 0.6717, 0.9422, 0.7929], ["O", 0.9042, 0.2574, 0.8998], ["O", 0.4131, 0.3572, 0.8338], ["Hf", 0.9933, 0.6802, 0.7763], ["O", 0.0133, 0.5093, 0.9615], ["N", 0.1664, 0.8352, 0.6717], ["Hf", 0.0308, 0.3619, 0.7577], ["O", 0.8268, 0.1531, 0.6663], ["O", 0.1854, 0.3955, 0.9116], ["Ga", 0.0281, 0.8723, 0.6995], ["O", 0.4997, 0.5046, 0.6675], ["O", 0.1855, 0.3729, 0.794], ["Ga", 0.6714, 0.5071, 0.6849], ["O", 0.9914, 0.0208, 0.9636], ["N", 0.2704, 0.5383, 0.8558], ["O", 0.333, 0.1243, 0.8942], ["N", 0.4373, 0.9826, 0.7407], ["O", 0.945, 0.8698, 0.8504], ["N", 0.3551, 0.8122, 0.832], ["Hf", 0.4596, 0.1255, 0.9333], ["N", 0.0836, 0.5557, 0.7739], ["O", 0.797, 0.4865, 0.7825], ["N", 0.3959, 0.6681, 0.781]]}, "definitions": "The barrier for holes is the channel's valence edge less the insulator's, and that for electrons is the insulator's conduction edge less the channel's. By our own rule, the glass's valence edge passes over one filled level for every 20 anions, which in oxides usually puts it 0.2 to 0.7 eV under the highest, and with nitrogen can put it further. Its conduction edge passes over up to as many empty levels that are spread over fewer than ten atoms.", "run_times": ["r²SCAN and HSE06 on the channel's crystal (8 atoms): 8 s on 16 vCPUs (Intel Xeon).", "melt, quench and vibrations of the glass with PET-MAD, 6 runs (107 atoms): 1,908 to 2,082 s each on 4 vCPUs (AMD EPYC).", "r²SCAN relaxation of the glass in the DFT code, 6 runs (107 atoms): 168 to 627 s each on 16 vCPUs (AMD EPYC, Intel Xeon).", "levels of the glass in the DFT code, once with HSE06 and twice with dielectric-dependent PBE0, 6 runs (107 atoms): 485 to 1,202 s each on 16 vCPUs (AMD EPYC, Intel Xeon).", "melt and quench of the insulator on the channel with PET-MAD, 10 runs (278 atoms): 1,210 to 4,407 s each on 16 vCPUs (AMD EPYC).", "r²SCAN relaxation of the stack in the DFT code, 10 runs (374 atoms): 203 to 678 s each on 16 vCPUs (AMD EPYC, Intel Xeon)."]}